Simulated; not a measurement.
{"formula": "OsCl2F3", "space_group": "P-1", "property": "orbital make-up of the electronic states", "method": {"name": "r²SCAN+rVV10, with Löwdin's projections of the states", "program": "our DFT code", "known_error": "In our tests on 61 crystals, our DFT code and VASP agreed within 0.05 eV on a centre and 1 point on a share nine times in ten, but another choice of orbitals often changes a share by 10 to 60% of itself, and typically moves a centre by 0.1 eV, or by 0.3 for an early metal's d and 0.7 for a metal's p."}, "notes": ["Our DFT code projects the states on free atoms' orbitals, made orthogonal by Löwdin's method, and our own script averages over energy, so counts and shares are approximate.", "A shell's centre is the mean energy of the middle 80% of its filled states, over all its element's atoms, and its marks are the means around their 10% and 90% points. Its count includes its share of the bonds, so a formally empty shell has one too.", "What a shell has below the lowest energy that is counted, as in the 2s bands of N, O and F, is left out, so its count can be short.", "Energies are from the valence-band top, and states are counted down to −12 eV. A shell may have gaps between its marks, so its centre is a mean and needn't be a level. Weight in a distant band can pull a mark far out, and the centre too.", "The shares of the highest filled and the lowest empty state are means over any states that are degenerate with them. Those within 0.3 eV can differ, since a flatter band nearby can outweigh that state.", "The rest of the states lies in shells that aren't named, such as most elements' outer s, or in no orbital, as between the atoms. Most metals' empty p shells aren't projected on, so their neighbours' counts and shares take in part of that weight.", "These states are calculated without spin–orbit coupling, which would split Os 5d.", "The remaining notes are on the crystal's structure and ground state.", "Without a U, the gap in r²SCAN+rVV10 of a compound with moments on an open d shell can be several times too narrow.", "With spin–orbit coupling a gap in r²SCAN+rVV10 is usually too narrow, so it needn't be nearer the real one than the gap without.", "The magnetic orders were compared without spin–orbit coupling, which is strong on Os, and can change which is lowest.", "r²SCAN+rVV10 can choose the wrong magnetic order, or give one to a crystal that really has none."], "values": {"filled_shells": {"Os 5d": {"electrons_per_atom": 5.4, "centre_eV": -4.1, "lower_mark_eV": -7.0, "upper_mark_eV": -0.2}, "Cl 3p": {"electrons_per_atom": 5.2, "centre_eV": -2.44, "lower_mark_eV": -4.9, "upper_mark_eV": -0.6}, "F 2p": {"electrons_per_atom": 5.5, "centre_eV": -4.51, "lower_mark_eV": -6.9, "upper_mark_eV": -2.2}}, "shares_within_0.3_eV_of_the_valence_band_top_percent": {"Os 5d": 41, "Cl 3p": 40, "F 2p": 18, "the rest": 1}, "shares_within_0.3_eV_of_the_conduction_band_bottom_percent": {"Os 5d": 62, "Cl 3p": 23, "F 2p": 13, "the rest": 2}, "shares_of_the_highest_filled_state_percent": {"Cl 3p": 40, "Os 5d": 40, "F 2p": 19, "the rest": 1}, "shares_of_the_lowest_empty_state_percent": {"Os 5d": 63, "Cl 3p": 24, "F 2p": 12, "the rest": 2}}, "structure": {"cell": {"a": 5.795, "b": 6.294, "c": 6.804, "alpha": 71.62, "beta": 74.6, "gamma": 84.64}, "sites": [["Os", "2i", 0.122, 0.2007, 0.2834], ["Cl", "2i", 0.2896, 0.5157, 0.2366], ["Cl", "2i", 0.4646, 0.0063, 0.2506], ["F", "2i", 0.0629, 0.1021, 0.6063], ["F", "2i", 0.1235, 0.2459, 0.001], ["F", "2i", 0.1885, 0.6729, 0.6724]], "relaxed_in": "r²SCAN+rVV10", "starting_structure": "a calculated one from the Alexandria database"}, "ground_state": {"method": "r²SCAN+rVV10", "program": "our DFT code", "energy_above_hull_meV_per_atom": 25, "magnetic_order": "antiferromagnetic"}, "run_times": {"this_property": ["Our DFT code, r²SCAN+rVV10 single point with density of states (12 atoms, 100 k-points, 900-point k-mesh for the density of states, spin-polarised): 2.3 min on 16 vCPUs (Intel Xeon)."]}}